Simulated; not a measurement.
{"formula": "Ag2MnAlTe4", "space_group": "I-4", "property": "orbital make-up of the electronic states", "method": {"name": "r²SCAN+rVV10, with Löwdin's projections of the states", "program": "our DFT code", "known_error": "In our tests on 61 crystals, our DFT code and VASP agreed within 0.05 eV on a centre and 1 point on a share nine times in ten, but another choice of orbitals often changes a share by 10 to 60% of itself, and typically moves a centre by 0.1 eV, or by 0.3 for an early metal's d and 0.7 for a metal's p."}, "notes": ["Our DFT code projects the states on free atoms' orbitals, made orthogonal by Löwdin's method, and our own script averages over energy, so counts and shares are approximate.", "A shell's centre is the mean energy of the middle 80% of its filled states, over all its element's atoms, and its marks are the means around their 10% and 90% points. Its count includes its share of the bonds, so a formally empty shell has one too.", "Energies are from the Fermi level, and states are counted down to −12 eV, or −17 for Al 3p, Te 5s and Te 5p. A shell may have gaps between its marks, so its centre is a mean and needn't be a level. Weight in a distant band can pull a mark far out, and the centre too.", "Densities of states are of both spins, and are converged to about 5%, except beside narrow peaks and in dips. Those at the Fermi level are averaged over about 0.1 eV, so beside a steep edge they take in its tail.", "The rest of the states lies in shells that aren't named, such as most elements' outer s, or in no orbital, as between the atoms. Most metals' empty p shells aren't projected on, so their neighbours' counts and shares take in part of that weight.", "These states are calculated without spin–orbit coupling, which would split Te 5p.", "The remaining notes are on the crystal's structure and ground state.", "r²SCAN+rVV10 can give a metal moments that are too large, or that the real one lacks, and can choose the wrong order."], "caution": "The crystal's structure or ground state is in some doubt; see the notes after the results.", "structure": {"cell": {"a": 6.258, "c": 12.381}, "sites": [["Ag", "2a", 0, 0, 0], ["Ag", "2c", 0, 0.5, 0.25], ["Mn", "2b", 0, 0, 0.5], ["Al", "2d", 0, 0.5, 0.75], ["Te", "8g", 0.2346, 0.2539, 0.6265]], "relaxed_in": "r²SCAN+rVV10", "starting_structure": "a calculated one from the Alexandria database"}, "values": {"filled_shells": {"Ag 4d": {"electrons_per_atom": 9.9, "centre_eV": -3.92, "lower_mark_eV": -4.5, "upper_mark_eV": -2.2}, "Mn 3d": {"electrons_per_atom": 5.4, "centre_eV": -3.16, "lower_mark_eV": -4.1, "upper_mark_eV": -1.3}, "Al 3p": {"electrons_per_atom": 1.8, "centre_eV": null, "lower_mark_eV": null, "upper_mark_eV": -1.5}, "Te 5s": {"electrons_per_atom": 1.8, "centre_eV": -11.13, "lower_mark_eV": -11.6, "upper_mark_eV": -8.1}, "Te 5p": {"electrons_per_atom": 4.6, "centre_eV": -2.52, "lower_mark_eV": -4.7, "upper_mark_eV": -0.6}}, "states_at_the_fermi_level_per_eV_per_atom": 0.39, "mean_states_per_eV_per_atom_in_ranges_from_the_fermi_level": {"−1.5 to 0 eV": 0.71, "−0.3 to 0 eV": 0.28, "0 to 0.3 eV": 0.33, "0 to 1.5 eV": 0.083}, "shares_at_the_fermi_level_percent": {"Te 5p": 76, "Ag 4d": 11, "Mn 3d": 7, "Al 3p": 1, "Te 5s": 1, "the rest": 4}, "states_at_the_fermi_level_per_eV_per_atom_of_its_element": {"Ag 4d": 0.18, "Mn 3d": 0.21, "Al 3p": 0.034, "Te 5s": 0.004, "Te 5p": 0.59}}, "ground_state": {"method": "r²SCAN+rVV10", "program": "our DFT code", "energy_above_hull_meV_per_atom": 51, "magnetic_order": "ferromagnetic"}, "notes_on_the_results": {"notes": ["Part of Al 3p lies far down, among the s bands, which pull its lower mark down to −11.1 eV, and can pull its centre too, which comes out at −5.04 eV, so neither is given as a value.", "Within 1.5 eV of the Fermi level the density of states, per eV and atom and averaged over about 0.1 eV, is highest (1.08) at the lower end of that range. Unaveraged, it is under 0.002, as in a gap or a very light band, from about +0.62 to +1.47 eV.", "The remaining notes are on the crystal's structure and ground state.", "The Mn ions lie on a symmetry axis and, by a rough count from the net moment, may have their d level partly filled. Uniform strains that split it led to no clearly lower state, but no run started from a Jahn–Teller distortion that alternates from ion to ion. So r²SCAN+rVV10 could have missed a gap that needs such a distortion, or an order of the orbitals or charges."]}, "run_times": {"this_property": ["Our DFT code, r²SCAN+rVV10 single point with density of states (8 atoms, 7×7×7 k-mesh, 12×12×12 k-mesh for the density of states, spin-polarised): 1.8 min on 16 vCPUs (AMD EPYC)."]}}